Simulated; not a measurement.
{"formula": "CsMgFe2Cl8", "space_group": "P-1", "property": "orbital make-up of the electronic states", "method": {"name": "r²SCAN+U+rVV10 (U = 2.5 eV on Fe), with Löwdin's projections of the states", "program": "our DFT code", "known_error": "In our tests on eleven compounds of Cr to Ni, VASP's U, which acts on other orbitals than our DFT code's, gave the d states 1 to 9 points more of the valence edge, in one made the lowest empty state another band's, and moved the d states' centre up by up to 0.4 eV and the anion's p down by up to 0.6 in the five where those were compared, while another choice of orbitals often changes a share by 10 to 60% of itself."}, "notes": ["Our DFT code projects the states on free atoms' orbitals, made orthogonal by Löwdin's method, and our own script averages over energy, so counts and shares are approximate.", "A shell's centre is the mean energy of the middle 80% of its filled states, over all its element's atoms, and its marks are the means around their 10% and 90% points. Its count includes its share of the bonds, so a formally empty shell has one too.", "Energies are from the valence-band top, and states are counted down to −12 eV, or −17 for Cs 5p and Cl 3p. A shell may have gaps between its marks, so its centre is a mean and needn't be a level. Weight in a distant band can pull a mark far out, and the centre too.", "The U lowers the filled states of the shell that it acts on and raises the empty ones, so these figures depend on its size.", "The shares of the highest filled and the lowest empty state are means over any states that are degenerate with them. Those within 0.3 eV can differ, since a flatter band nearby can outweigh that state.", "The rest of the states lies in shells that aren't named, such as most elements' outer s, or in no orbital, as between the atoms. Most metals' empty p shells aren't projected on, so their neighbours' counts and shares take in part of that weight.", "The empty d shell of Cs isn't projected on, so the other atoms' shares take in part of that weight.", "These states are calculated without spin–orbit coupling, which would split Cs 5p.", "The remaining notes are on the crystal's structure and ground state.", "In our tests on five chlorides and bromides, the gap in r²SCAN with a U was up to 1.5 eV too narrow.", "r²SCAN+U+rVV10 can choose the wrong magnetic order, or give one to a crystal that really has none.", "With a U, an order of the d orbitals can distort a crystal far more than it really does."], "caution": "The crystal's structure or ground state is in some doubt; see the notes after the results.", "values": {"filled_shells": {"Cs 5p": {"electrons_per_atom": 6.0, "centre_eV": -7.19, "lower_mark_eV": -7.3, "upper_mark_eV": -7.0}, "Fe 3d": {"electrons_per_atom": 6.0, "centre_eV": -5.15, "lower_mark_eV": -7.7, "upper_mark_eV": -1.2}, "Cl 3p": {"electrons_per_atom": 5.6, "centre_eV": -2.89, "lower_mark_eV": -4.7, "upper_mark_eV": -1.5}}, "shares_within_0.3_eV_of_the_valence_band_top_percent": {"Fe 3d": 77, "Cl 3p": 21, "the rest": 2}, "shares_within_0.3_eV_of_the_conduction_band_bottom_percent": {"Fe 3d": 79, "Cl 3p": 18, "the rest": 3}, "shares_of_the_highest_filled_state_percent": {"Fe 3d": 75, "Cl 3p": 23, "the rest": 2}, "shares_of_the_lowest_empty_state_percent": {"Fe 3d": 80, "Cl 3p": 17, "the rest": 3}}, "structure": {"cell": {"a": 6.329, "b": 9.29, "c": 11.795, "alpha": 96.4, "beta": 97.36, "gamma": 104.02}, "sites": [["Cs", "2i", 0.1244, 0.4365, 0.1807], ["Mg", "2i", 0.2456, 0.9959, 0.2364], ["Fe", "2i", 0.1364, 0.8057, 0.5516], ["Fe", "2i", 0.3702, 0.1986, 0.9428], ["Cl", "2i", 0.0717, 0.7938, 0.3595], ["Cl", "2i", 0.1021, 0.9806, 0.8626], ["Cl", "2i", 0.1967, 0.1986, 0.3985], ["Cl", "2i", 0.2335, 0.608, 0.5958], ["Cl", "2i", 0.2699, 0.7884, 0.099], ["Cl", "2i", 0.3012, 0.4074, 0.8829], ["Cl", "2i", 0.3947, 0.0126, 0.6323], ["Cl", "2i", 0.4528, 0.193, 0.143]], "relaxed_in": "r²SCAN+U+rVV10 (U = 2.5 eV on Fe)", "starting_structure": "a calculated one from the Alexandria database"}, "ground_state": {"method": "r²SCAN+U+rVV10", "program": "our DFT code", "energy_above_hull_meV_per_atom": 79, "magnetic_order": "antiferromagnetic", "kind_of_order_is_decided_in_this_method": false}, "notes_on_the_results": {"notes": ["The highest energy at which Cs 5p holds most of the states is −7.12 eV, and the next band begins 1.40 eV above that.", "The remaining notes are on the crystal's structure and ground state.", "The crystal's relaxation began in space group C2/m with 12 atoms in the primitive cell, and didn't keep that symmetry.", "The magnetic order is undecided, since the lowest states are too close to rank with confidence.", "The electrons with a U may settle in several states, and this is the lowest that a search found in this cell."]}, "run_times": {"this_property": ["Our DFT code, r²SCAN+U+rVV10 single point with density of states (48 atoms, 36 k-points, 175-point k-mesh for the density of states, spin-polarised): 22 min on 16 vCPUs (Intel Xeon)."]}}